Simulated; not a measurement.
{"formula": "CaMnMo2O8", "space_group": "I-4m2", "property": "band gap", "method": {"name": "HSE06, without phonons or spin–orbit coupling", "program": "dft", "known_error": "In our tests on 44 magnetic insulators of 3d metals, HSE06 missed the measured gap, mostly an edge of absorption, by 0.7 eV on average, and was usually too wide."}, "notes": ["Whether the gap is direct is judged in the zone of the magnetic cell, which is twice as large as the crystal's primitive cell and folds its bands.", "Excitations within a partly filled d shell can absorb light far below this gap.", "The remaining notes are on the crystal's structure and ground state.", "r²SCAN+U can choose the wrong magnetic order, or give one to a crystal that really has none."], "structure": {"cell": {"a": 7.15, "c": 6.593}, "sites": [["Ca", "2a", 0, 0, 0], ["Mn", "2c", 0, 0.5, 0.25], ["Mo", "2b", 0, 0, 0.5], ["Mo", "2d", 0, 0.5, 0.75], ["O", "8i", 0.1978, 0, 0.6625], ["O", "8i", 0.3074, 0, 0.0839]], "relaxed_in": "r²SCAN+U (U = 1.7 eV on Mn and 2.7 eV on Mo)", "starting_structure": "a calculated one from the Alexandria database"}, "values": {"band_gap_eV": 4.58, "gap_type": "direct", "least_direct_gap_eV": 4.58, "sizes_of_the_largest_moments_within_atomic_spheres_μB": {"Mn": 4.37}}, "ground_state": {"method": "r²SCAN+U", "program": "dft", "energy_above_hull_meV_per_atom": 82, "band_gap_eV": 3.61, "magnetic_order": "antiferromagnetic"}, "run_times": {"this_property": ["HSE06 single point with band energies (24 atoms, 3×3×3 k-mesh, bands at 5 k-points, spin-polarised): 59 s on 16 vCPUs (AMD EPYC)."]}}